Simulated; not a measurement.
{"formula": "RbYPuBr6", "space_group": "P-31c", "property": "magnetic ground state among collinear orders", "method": {"name": "r²SCAN+U (U = 1 eV on Pu)", "program": "dft", "known_error": "Our tests don't give its error for the magnetic order of a compound of Np or Pu, and it can choose the wrong order, or give one to a crystal that really has none."}, "notes": ["The moments are spins alone, and a site's is that within a sphere whose radius is about 0.4 of its atom's shortest bond.", "The values with spin–orbit coupling rest on a further run, with no atom moved and the spins started along c. All the others leave it out. A small change in an actinide's spin doesn't show that the coupling matters little.", "The moments on plutonium are the spins alone, without the orbital moment, which opposes the spin and is usually as large or larger. The real moments on plutonium, and their order, may be quite different, or they may vanish. With five 5f electrons plutonium's real moment is about 1 μB at most, and with six it is zero, so a larger spin here doesn't mean a larger real moment.", "With spin–orbit coupling a gap in r²SCAN+U is usually too narrow, so it needn't be nearer the real one than the gap without."], "caution": "Some of these results are doubtful; see the notes after them.", "values": {"magnetic_order": "ferromagnetic", "kind_of_order_is_decided_in_this_method": false, "net_moment_μB_per_formula_unit": 6.0, "magnetisation_T": 0.19, "site_moments_μB": {"Y": 0.03, "Pu": 5.55}, "with_spin_orbit": {"sizes_of_spin_moments_μB": {"Pu": 5.38}, "net_spin_moment_μB_per_formula_unit": 5.86}, "without_it_on_the_same_k_points": {"sizes_of_spin_moments_μB": {"Pu": 5.55}, "net_spin_moment_μB_per_formula_unit": 6.0}, "list_of_orders": [{"order": "parallel spins", "energy_meV_per_magnetic_atom": 0}, {"order": "spins opposed in none of the Pu–Pu pairs at 7.60 Å and half at 8.51 Å", "energy_meV_per_magnetic_atom": 0.0}, {"order": "spins opposed in none of the Pu–Pu pairs at 7.60 Å and all at 8.51 Å", "energy_meV_per_magnetic_atom": 0.1}, {"order": "spins opposed in 2/3 of the Pu–Pu pairs at 7.60 Å and 1/3 at 8.51 Å", "energy_meV_per_magnetic_atom": 0.5}]}, "structure": {"cell": {"a": 7.6, "c": 14.584}, "sites": [["Rb", "2b", 0, 0, 0], ["Y", "2c", "1/3", "2/3", 0.25], ["Pu", "2d", "2/3", "1/3", 0.25], ["Br", "12i", 0.0212, 0.3792, 0.1377]], "relaxed_in": "r²SCAN+U (U = 1 eV on Pu)", "starting_structure": "a calculated one from the Alexandria database"}, "ground_state": {"method": "r²SCAN+U", "program": "dft", "energy_above_hull_meV_per_atom": 0}, "notes_on_the_results": {"notes": ["By their coarse meshes of k-points, the list's energies can be several meV off.", "The magnetic order is undecided, since the lowest states are too close to rank with confidence. One of them has opposed spins and no net moment, and the values are for another. The spins lie 7.6 Å or more apart and hardly couple, so they would be paramagnetic at all but the lowest temperatures.", "This is the lowest state found from six collinear starts. The list's distances and energies, per Pu, are from rougher runs with fewer k-points, on the structure relaxed from parallel spins. The list leaves out further states, from +0.5 up.", "The electrons with a U may settle in several states, and this is the lowest that a search found in this cell."]}}